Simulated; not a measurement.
{"formula": "Sc4Co3Au", "space_group": "P4/mmm", "property": "orbital make-up of the electronic states", "method": {"name": "r²SCAN, with Löwdin's projections of the states", "program": "our DFT code", "known_error": "In our tests on 61 crystals, our DFT code and VASP agreed within 0.05 eV on a centre and 1 point on a share nine times in ten, but another choice of orbitals often changes a share by 10 to 60% of itself, and typically moves a centre by 0.1 eV, or by 0.3 for an early metal's d and 0.7 for a metal's p."}, "notes": ["Our DFT code projects the states on free atoms' orbitals, made orthogonal by Löwdin's method, and our own script averages over energy, so counts and shares are approximate.", "A shell's centre is the mean energy of the middle 80% of its filled states, over all its element's atoms, and its marks are the means around their 10% and 90% points. Its count includes its share of the bonds, so a formally empty shell has one too.", "Energies are from the Fermi level, and states are counted down to −12 eV, or −17 for Sc 3d. A shell may have gaps between its marks, so its centre is a mean and needn't be a level. Weight in a distant band can pull a mark far out, and the centre too.", "Densities of states are of both spins, and are converged to about 5%, except beside narrow peaks and in dips. Those at the Fermi level are averaged over about 0.1 eV, so beside a steep edge they take in its tail.", "The rest of the states lies in shells that aren't named, such as most elements' outer s, or in no orbital, as between the atoms. Most metals' empty p shells aren't projected on, so their neighbours' counts and shares take in part of that weight.", "The d shell of Sc is wide enough to take in part of the neighbours' states, so its weight in the filled states and at the Fermi level can be too high.", "These states are calculated without spin–orbit coupling, which would split Au 5d.", "The remaining notes are on the crystal's structure and ground state.", "r²SCAN puts the magnetic metals Cr, Fe and Co too low in energy beside many of their compounds, so one that has been made can seem unstable, most of all where that element is among its competing phases.", "r²SCAN can give a metal moments that are too large, or that the real one lacks, and can choose the wrong order."], "caution": "The crystal's structure or ground state is in some doubt; see the notes after the results.", "values": {"filled_shells": {"Sc 3d": {"electrons_per_atom": 2.0, "centre_eV": -1.74, "lower_mark_eV": -4.1, "upper_mark_eV": -0.5}, "Co 3d": {"electrons_per_atom": 7.9, "centre_eV": -1.75, "lower_mark_eV": -2.9, "upper_mark_eV": -0.8}, "Au 5d": {"electrons_per_atom": 9.6, "centre_eV": -5.22, "lower_mark_eV": -6.0, "upper_mark_eV": -4.0}}, "states_at_the_fermi_level_per_eV_per_atom": 0.38, "mean_states_per_eV_per_atom_in_ranges_from_the_fermi_level": {"−1.5 to 0 eV": 1.2, "−0.3 to 0 eV": 0.4, "0 to 0.3 eV": 0.37, "0 to 1.5 eV": 0.54}, "shares_at_the_fermi_level_percent": {"Sc 3d": 45, "Co 3d": 14, "Au 5d": 2, "the rest": 39}, "states_at_the_fermi_level_per_eV_per_atom_of_its_element": {"Sc 3d": 0.34, "Co 3d": 0.15, "Au 5d": 0.073}}, "structure": {"cell": {"a": 3.179, "c": 13.097}, "sites": [["Sc", "2g", 0, 0, 0.1189], ["Sc", "2g", 0, 0, 0.3569], ["Co", "1c", 0.5, 0.5, 0], ["Co", "2h", 0.5, 0.5, 0.2434], ["Au", "1d", 0.5, 0.5, 0.5]], "relaxed_in": "r²SCAN", "starting_structure": "a guess, made by putting other elements into another crystal's structure, and relaxing or resizing it with learned potentials"}, "ground_state": {"method": "r²SCAN", "program": "our DFT code", "energy_above_hull_meV_per_atom": 2, "magnetic_order": "antiferromagnetic", "kind_of_order_is_decided_in_this_method": false}, "notes_on_the_results": {"notes": ["Within 1.5 eV of the Fermi level the density of states, per eV and atom and averaged over about 0.1 eV, is highest (1.92) at −0.85 eV. It stays above half of that from −2.88 to −0.53 eV, which reaches beyond those 1.5 eV. Within 1.5 eV of the Fermi level it is lowest (0.36) at +0.35 eV.", "The remaining notes are on the crystal's structure and ground state.", "The magnetic order is undecided, since the lowest states are too close to rank with confidence.", "Against the structure on which the magnetic orders were first compared, the lowest one's relaxation strains the crystal by up to 1.9%."]}, "run_times": {"this_property": ["Our DFT code, r²SCAN single point with density of states (16 atoms, 363 k-points, 1,323-point k-mesh for the density of states, spin-polarised): 56 s on 16 vCPUs (AMD EPYC)."]}}